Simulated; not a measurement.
{"formula": "Sc3Ni11Ge4", "space_group": "P6_3/mmc", "property": "electric field gradients and quadrupole couplings", "method": {"name": "r²SCAN", "program": "our DFT code", "known_error": "In our tests on 74 crystals, 83 quadrupole couplings of various elements lay typically 10% from the measured ones, and within 25% four times in five, though small ones can be far off."}, "notes": ["The gradients are for atoms at rest. Vzz is the tensor's principal value of largest size. A coupling is the size of eQVzz/h, for the isotope's tabulated quadrupole moment Q (Stone, IAEA, INDC(NDS)-0833, 2021). A site's number counts its element's sites in the structure's order."], "caution": "Some of these results are doubtful; see the notes after them.", "values": {"sites": {"Sc": {"Vzz_1e21_V_per_m2": 0.77, "asymmetry": 0.06, "Vzz_axis": "along c (towards a neighbouring Ni)", "isotope": "45Sc", "quadrupole_coupling_size_MHz": 4.08, "highest_NQR_line_MHz": 0.873}, "Ni1": {"Vzz_1e21_V_per_m2": 0.32, "asymmetry": 0.0, "isotope": "61Ni", "quadrupole_coupling_size_MHz": 1.26, "highest_NQR_line_MHz": 0.63}, "Ni2": {"Vzz_1e21_V_per_m2": 1.42, "asymmetry": 0.04, "isotope": "61Ni", "quadrupole_coupling_size_MHz": 5.55, "highest_NQR_line_MHz": 2.78}, "Ni3": {"Vzz_1e21_V_per_m2": -2.42, "asymmetry": 0.11, "isotope": "61Ni", "quadrupole_coupling_size_MHz": 9.5, "highest_NQR_line_MHz": 4.76}, "Ge1": {"Vzz_1e21_V_per_m2": 11.3, "asymmetry": 0.0, "isotope": "73Ge", "quadrupole_coupling_size_MHz": 53.6, "highest_NQR_line_MHz": 8.93}, "Ge2": {"Vzz_1e21_V_per_m2": -7.57, "asymmetry": 0.92, "isotope": "73Ge", "quadrupole_coupling_size_MHz": 35.9, "highest_NQR_line_MHz": 5.55}}}, "structure": {"cell": {"a": 8.019, "c": 8.362}, "sites": [["Sc", "6h", 0.1965, 0.393, 0.25], ["Ni", "4f", "1/3", "2/3", 0.0027], ["Ni", "6h", 0.5639, 0.1278, 0.25], ["Ni", "12k", 0.1543, 0.3086, 0.5944], ["Ge", "2b", 0, 0, 0.25], ["Ge", "6g", 0.5, 0, 0]], "relaxed_in": "r²SCAN", "starting_structure": "a calculated one from the Materials Project"}, "ground_state": {"method": "r²SCAN", "program": "our DFT code", "energy_above_hull_meV_per_atom": 55, "magnetic_order": "none"}, "notes_on_the_results": {"notes": ["The gradient at Ni1, Ni2 and Ni3 is less sure than the known error says. In our repeats of gradients over 0.3 × 10²¹ V/m² that passed our other checks, our DFT code's and VASP's sizes differed by over a quarter at 17 of 48 sites of Ni and 12 of 44 of Ir, against 4% of all others.", "At Ni1, Ni2, Ni3, Ge1 and Ge2, a coarser mesh of k-points may change the gradient by up to a quarter, or by 0.04 × 10²¹ V/m² where it is small.", "Where the asymmetry is near 1, Vzz's sign and axis say little.", "The remaining notes are on the crystal's structure and ground state.", "Another structure of this formula, one from the Materials Project in space group P6_3/mmc too but with its atoms arranged differently, lies 44 meV per atom below the crystal."]}, "run_times": {"this_property": ["Our DFT code, r²SCAN single point with electric field gradients, 2 runs (36 atoms): 23 s (5×5×5 k-mesh) and 44 s (294 k-points) on 16 vCPUs (AMD EPYC)."]}}